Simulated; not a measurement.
{"formula": "Gd2Ru2O7", "space_group": "Fd-3m", "property": "surface energy and band edges", "of": {"face": "(1 1 0)", "termination": "half a plane of O, with half a plane of GdRu at 0.29 Å, half a plane of O at 0.59 Å and GdRuO3 at 2.10 Å beneath it as cut"}, "method": {"name": "r²SCAN on a slab", "program": "dft", "known_error": "Magnets with a gap are untested, and on ten faces of other crystals ionisation energies were on average 0.8 eV too low in r²SCAN and 0.4 eV off in HSE06, and up to 1.7 and 1.1 too low."}, "notes": ["The slab was started in the crystal's magnetic order, and no other was tried at the face.", "The band edges given are the crystal's own.", "The surface stress is rough: in our test on one face of a metal, it went from 0.8 to 1.9 N/m with the mesh and the thickness.", "The moments are sizes, for each element's outermost atoms, however deep those lie. Each is within a sphere whose radius is about 0.4 of its atom's shortest bond, so a change in that bond at the face changes the value by that alone.", "The cut isn't flat, but goes round some atoms.", "The cut breaks 10.8 Gd–O (2.22 to 2.50 Å) and 8.1 Ru–O (1.99 to 2.02 Å) bonds per nm², for the two new faces together.", "The slab's atoms weren't shaken in DFT, so any distortion that orders the orbitals at the face may have been missed. In our tests with a U on six faces whose ions have a choice of orbitals, shaking lowered two surface energies, by 12 and 23%.", "The slab is bare and stoichiometric. A learned potential (PET-OMat, with Tb for Gd) chose its cut and starting positions, from which r²SCAN relaxed it, with its middle held. A reconstruction may have been missed.", "The remaining notes are on the crystal's structure and ground state.", "r²SCAN can choose the wrong magnetic order, or give one to a crystal that really has none."], "caution": "Some of these results are doubtful; see the notes after them.", "values": {"surface_energy_J_per_m2": 1.42, "ionisation_energy_eV": 4.27, "electron_affinity_eV": 4.14, "work_function_eV": 4.19, "gap_at_face_eV": 0.0, "tensile_surface_stress_averaged_over_directions_N_per_m": 0.9, "outer_atoms_move_out_from_slab_middle_A": {"O": -0.13}, "moment_within_spheres_of_topmost_atoms_μB": {"Ru": 1.09, "Gd": 6.79}, "their_moment_within_spheres_in_the_crystal_μB": {"Ru": 1.17, "Gd": 6.83}}, "structure": {"origin_choice": 2, "cell": {"a": 10.233}, "sites": [["Gd", "16c", 0, 0, 0], ["Ru", "16d", 0.5, 0.5, 0.5], ["O", "8a", 0.125, 0.125, 0.125], ["O", "48f", 0.416, 0.125, 0.125]], "relaxed_in": "r²SCAN", "starting_structure": "a calculated one from the Materials Project", "slab": {"atoms": 132, "thickness_A": 21.7, "surface_cell": {"a": 7.24, "b": 10.23, "gamma": 90.0}}}, "ground_state": {"method": "r²SCAN", "program": "dft", "energy_above_hull_meV_per_atom": 0, "magnetic_order": "antiferromagnetic", "kind_of_order_is_decided_in_this_method": false}, "notes_on_the_results": {"notes": ["The slab has next to no gap. That may be because its faces have states of their own, but also because its d or f electrons have filled other orbitals than in the crystal, so all its values are doubtful.", "A calculation of the band edges in HSE06 failed.", "Another cut of this face gives 1.6 J/m².", "The remaining notes are on the crystal's structure and ground state.", "The magnetic order is undecided, since the states that were compared may fill their orbitals differently.", "In its magnetic order, a distortion shifts atoms by up to 0.02 Å, which is averaged out in the structure that is given.", "Without a U, the gap in r²SCAN of a compound with moments on an open d shell can be several times too narrow.", "The ground state leaves out spin–orbit coupling, which is strong on Ru, and can change or remove the moments, and with them the order and any gap."]}, "run_times": {"this_property": ["The learned potential PET-OMat, first guess at the structure, which DFT may not use (44 atoms): 12 s on 4 vCPUs (AMD EPYC).", "The learned potential PET-OMat, screening and relaxations of candidate slabs, 6 runs: from 14 s (at most 96 atoms) to 9.9 min (at most 200 atoms, 4 faces) on 16 vCPUs, summing to 22 min.", "r²SCAN single point, 14 runs (spin-polarised): from 29 s (44 atoms, 4×4×4 k-mesh) to 7.3 min (132 atoms, 12 k-points, cell with vacuum) on 16 vCPUs (AMD EPYC), summing to 36 min.", "r²SCAN single point, 5 runs (spin-polarised, cell with vacuum): from 6.5 min (88 atoms, 48 k-points) to 37 min (264 atoms, 6 k-points) on 32 vCPUs, summing to 1.8 h.", "r²SCAN relaxation in a fixed cell, 6 runs (spin-polarised, cell with vacuum): from 4.1 min (44 atoms, 16 k-points, 9 steps) to 12 min (88 atoms, 16 k-points, 10 steps) on 16 vCPUs (AMD EPYC), summing to 53 min.", "r²SCAN relaxation in a fixed cell (132 atoms, 20 k-points, spin-polarised, cell with vacuum, 7 steps): 13 min on 32 vCPUs (AMD EPYC).", "r²SCAN single point with band energies (132 atoms, 48 k-points, bands at 14 k-points, spin-polarised, cell with vacuum): 13 min on 32 vCPUs (AMD EPYC).", "r²SCAN single point with band energies, 4 runs (spin-polarised): from 14 s (44 atoms, 18 k-points, bands at 1 k-point) to 9.3 min (132 atoms, 12 k-points, bands at 14 k-points, cell with vacuum) on 16 vCPUs (AMD EPYC), summing to 16 min.", "HSE06 single point with band energies (44 atoms, 18 k-points, bands at 1 k-point, spin-polarised): 87 s on 32 vCPUs (AMD EPYC).", "HSE06 single point, with its SCF unconverged (88 atoms, 6 k-points, spin-polarised, cell with vacuum): 21 min on 32 vCPUs (AMD EPYC).", "HSE06 single point, unfinished, 2 runs (88 atoms, 6 k-points, spin-polarised, cell with vacuum): 20 h each on 32 vCPUs (AMD EPYC).", "HSE06 single point (44 atoms, 9 k-points, spin-polarised, cell with vacuum): 77 min on 16 vCPUs (AMD EPYC).", "r²SCAN single point, out of memory, 2 runs (264 atoms, 20 k-points, spin-polarised, cell with vacuum): 14 s each on 16 vCPUs (AMD EPYC).", "Together these used 1419 vCPU-hours.", "These runs were for 6 cuts of its faces together."]}}